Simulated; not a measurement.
{"formula": "RbNa2GeF8", "space_group": "P2/m", "property": "electric field gradients and quadrupole couplings", "method": {"name": "r²SCAN", "program": "dft", "known_error": "In our tests on 74 crystals, none a known magnet or with a U, 83 quadrupole couplings lay typically 10% from the measured ones, but small ones can be far off, and in four salts with nearly degenerate d orbitals Fe's Mössbauer splittings were mostly 1.6 to 3 times too large."}, "notes": ["The gradients are for atoms at rest. Vzz is the tensor's principal value of largest size. A coupling is the size of eQVzz/h, for the isotope's tabulated quadrupole moment Q (Stone, IAEA, INDC(NDS)-0833, 2021). A site's number counts its element's sites in the structure's order.", "The gradients are those of the magnetic state, whose order, uneven filling of the orbitals or slight distortion can give a site a gradient or an asymmetry that the structure's symmetry forbids. Where it makes a site's atoms differ, the largest is given. An NQR line leaves out the hyperfine field of that order, which would split it.", "The remaining notes are on the crystal's structure and ground state.", "Where the moments lie on non-metals, the gap in r²SCAN can be far narrower than a hybrid functional's.", "r²SCAN can choose the wrong magnetic order, or give one to a crystal that really has none."], "caution": "The crystal's structure or ground state is in some doubt; see the notes after the results.", "structure": {"cell": {"a": 4.835, "b": 7.569, "c": 4.95, "beta": 90.86}, "sites": [["Rb", "1a", 0, 0, 0], ["Na", "2l", 0.5, 0.2873, 0.5], ["Ge", "1b", 0, 0.5, 0], ["F", "2m", 0.2996, 0, 0.4866], ["F", "2n", 0.239, 0.5, 0.2845], ["F", "4o", 0.2015, 0.3293, 0.8416]], "relaxed_in": "r²SCAN", "starting_structure": "a calculated one from the Alexandria database"}, "values": {"sites": {"Rb": {"Vzz_1e21_V_per_m2": 6.09, "asymmetry": 0.52, "isotope": "87Rb", "quadrupole_coupling_size_MHz": 19.6, "highest_NQR_line_MHz": 10.3}, "Na": {"Vzz_1e21_V_per_m2": 0.85, "asymmetry": 0.61, "Vzz_axis": "at 80° to its shortest bond (to F)", "isotope": "23Na", "quadrupole_coupling_size_MHz": 2.13, "highest_NQR_line_MHz": 1.13}, "Ge": {"Vzz_1e21_V_per_m2": -0.48, "asymmetry": 0.71, "isotope": "73Ge", "quadrupole_coupling_size_MHz": 2.27, "highest_NQR_line_MHz": 0.363}, "F1": {"Vzz_1e21_V_per_m2": 25.2, "asymmetry": 0.06}, "F2": {"Vzz_1e21_V_per_m2": 13.8, "asymmetry": 0.2}, "F3": {"Vzz_1e21_V_per_m2": 13.7, "asymmetry": 0.06}}}, "ground_state": {"method": "r²SCAN", "program": "dft", "energy_above_hull_meV_per_atom": 32, "magnetic_order": "antiferromagnetic"}, "notes_on_the_results": {"notes": ["The remaining notes are on the crystal's structure and ground state.", "The crystal's relaxation began in space group P-1 with 12 atoms in the primitive cell, and ended within 0.03 Å of the higher symmetry of space group P2/m.", "Started from a learned potential's guess instead, DFT relaxes the crystal into another form, with space group P-1 and 14.02 Å³ per atom, which is 9 meV per atom lower, and which the energy above the hull doesn't count."]}, "run_times": {"this_property": ["r²SCAN single point with electric field gradients (24 atoms, 108 k-points, spin-polarised): 27 s on 16 vCPUs (Intel Xeon)."]}}